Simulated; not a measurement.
{"formula": "BaCa5Te6", "space_group": "C2/m", "property": "point defect", "of": {"defect": "interstitial Te"}, "method": {"name": "r²SCAN+rVV10 supercell at one k-point, searched from several starting structures in PBEsol, corrected for its size, and set against HSE06's band edges", "program": "VASP 6.6.1, with our DFT code for the band edges and the permittivity, and pydefect 0.10.1 for the correction"}, "notes": ["Charges from +2 to −2 were calculated, in a supercell of 48 atoms whose images lie 12.1 Å apart. There, at one mean-value k-point, away from Γ, VASP relaxed 16 defect structures with PBEsol, and then, with r²SCAN+rVV10, the best at each charge that the defect held. A relaxation stops, often at its first step in the second functional, once it is predicted to gain under 4 meV more in the first or 8 meV in the second, and that gain is counted. One that runs out of steps may have up to 50 meV left. The size correction (after Kumagai and Oba) uses a static permittivity of 11.7 to 12.0 by axis.", "The remaining notes are on the crystal's structure and ground state.", "The gap in r²SCAN+rVV10 is typically 20 to 30% too narrow, by our tests.", "With spin–orbit coupling a gap in r²SCAN+rVV10 is usually too narrow, so it needn't be nearer the real one than the gap without."], "structure": {"cell": {"a": 7.926, "b": 13.724, "c": 7.918, "beta": 109.57}, "sites": [["Ba", "2a", 0, 0, 0], ["Ca", "2d", 0, 0.5, 0.5], ["Ca", "4g", 0, 0.3323, 0], ["Ca", "4h", 0, 0.1632, 0.5], ["Te", "4i", 0.2622, 0, 0.7416], ["Te", "8j", 0.2391, 0.3257, 0.7414]], "relaxed_in": "r²SCAN+rVV10", "starting_structure": "a calculated one from the Alexandria database"}, "values": {"host_band_gap_eV": 2.26, "stable_charges": [1, 0], "transition_levels": [{"charges": "+1/0", "above_valence_band_eV": 0.19, "below_conduction_band_eV": 2.07}], "formation_energy_with_fermi_level_at_valence_band_top_eV": {"+2": 1.96, "+1": 1.61, "0": 1.8, "-1": 4.14, "-2": 6.47}, "formation_energy_with_fermi_level_in_mid_gap_eV": 1.8, "growth_for_these_energies": {"favours_the_defect": "most", "chemical_potentials_from_elements_at_0_K_eV": {"Te": -0.07}, "in_equilibrium_with": ["the phases into which the crystal would decompose, in its place", "solid BaTe from the Materials Project", "solid BaTe₂ from the Materials Project"]}, "opposite_growth": {"chemical_potentials_from_elements_at_0_K_eV": {"Te": -3.85}, "in_equilibrium_with": ["the phases into which the crystal would decompose, in its place", "elemental Ca", "solid CaTe from the Materials Project"], "adds_to_formation_energy_eV": 3.78}, "unpaired_electrons": {"+1": 1, "0": 0}, "capture_of_a_carrier": {"charge_before": 1, "captures": "electron", "zero_phonon_line_eV": 2.07, "relaxation_energy_eV": 0.28, "mean_phonon_energy_meV": 19, "huang_rhys_factor": 14.5, "classical_barrier_to_nonradiative_capture_eV": 2.85, "emission_peak_if_radiative_eV": 1.79, "emission_width_at_300_K_eV": 0.29}}, "ground_state": {"method": "r²SCAN+rVV10", "program": "our DFT code", "energy_above_hull_meV_per_atom": 25, "magnetic_order": "none"}, "notes_on_the_results": {"notes": ["Aligned by the mean electrostatic potential, HSE06's valence-band top lies 0.24 eV below r²SCAN+rVV10's, and its conduction-band bottom 0.18 eV above r²SCAN+rVV10's, whose gap is 1.84 eV with the supercell's settings. These values leave out spin–orbit coupling, which narrows the ground state's gap by 0.26 eV. Unless it is said below, a deep level stays put while those edges move, so its depth changes by that edge's shift.", "No negative state was found to be stable in the gap (though the crossing (0/−1) lies only 0.07 eV inside the conduction band).", "At a charge of 0, it has 1 Te at 2.72 Å and 3 Ca at 2.95 to 3.22 Å, and one Te atom has moved 1.4 Å away from it. At a charge of +1, with one unpaired electron and 52% of the atoms' spin on two Te, it has 1 Te at 2.69 Å and 2 Ca at 2.98 Å, and one Te atom has moved 1.4 Å away from it.", "At a charge of −2 it or the atoms near it can rearrange, but the best such structure that was found misses being stable by 0.15 eV where it comes nearest: it has 3 Ca at 2.84 to 3.03 Å, 1 Te at 3.30 Å and 2 Ba at 3.49 to 3.60 Å, and one Te atom has moved 1.6 Å away from it.", "These energies put the crystal 25 meV per atom above its competing phases of other formulas, which is within the functional's error, so it is taken as level with them, which narrows the chemical potentials' range or fixes them. From its element at 0 K, whatever else that would form, it costs 0.07 eV less.", "At a charge of +1 the defect can capture an electron from the conduction-band bottom, which frees 2.07 eV. The atoms then move, by 2.6 amu^½ Å in mass-weighted distance, and give 0.28 eV to phonons, so the emission peaks at 1.79 eV. Of that relaxation, 0.13 eV is the correction for the cell's size, mostly for the ions' polarisation beyond it. The motion and its forces are only those within the cell. By the forces that set off that motion, the phonons' mean energy is 19 meV, and so the Huang–Rhys factor is 14. That makes the band 0.17 eV wide at half its height in the cold, and 0.29 eV at 300 K. The two states' parabolas cross 2.9 eV up, which is the classical barrier to capture without light. Any error in HSE06's gap passes into these energies. Stiff modes rule the phonons' mean energy, so the Huang–Rhys factor is a lower bound. In our tests in GaN, this method's emission peaks were 0.15 to 0.9 eV too low.", "At a charge of +2, where it isn't stable, the last carriers may be the band's own, which only so small a cell holds near the defect. The level (+1/0) lies inside r²SCAN's own valence band, and would leave the gap if it moved with that edge to HSE06's. Each charge's spin was chosen at a k-point that splits degenerate levels, and in PBEsol unless another came close there, so a higher one may be the true one. Only its likeliest places were calculated, so a lower one may have been missed. Only the nearest neighbours are listed, so longer bonds may be left out."], "on_the_method": {"known_error": "This sort of defect wasn't checked systematically, but donors' levels deeper than 0.1 eV were 0.4 eV from measured ones on average, and anion vacancies' 0.6 eV; formation energies were 0.5 eV off for Schottky and Frenkel pairs, nearly all in halides, and a like calculation of neutral oxygen vacancies was 0.8 eV off."}}, "run_times": {"this_property": ["Our DFT code, r²SCAN single point, 2 runs (12 atoms): 14 s (3×3×3 k-mesh) and 36 s (96 k-points) on 4 vCPUs (AMD EPYC).", "Our DFT code, r²SCAN single point with band energies, 2 runs (12 atoms, 3×3×3 k-mesh): 14 s (bands at 52 k-points) and 16 s (bands at 80 k-points) on 16 vCPUs (AMD EPYC).", "Our DFT code, r²SCAN single point with band energies (12 atoms, 3×3×3 k-mesh, bands at 26 k-points): 26 s on 4 vCPUs (AMD EPYC).", "Our DFT code, HSE06 single point with band energies, 2 runs (12 atoms, 3×3×3 k-mesh): 2.3 min (bands at 1 k-point) and 3.0 min (bands at 3 k-points) on 16 vCPUs (Intel Xeon).", "Our DFT code, r²SCAN single point with band energies (12 atoms, 60 k-points, bands at 4 k-points): 8 s on 4 vCPUs (AMD EPYC).", "Our DFT code, r²SCAN DFPT Γ-point phonons, permittivity and Born charges with their ground state (12 atoms, 36 k-points, further k-points of its own for the field's response): 2.3 min on 16 vCPUs (Intel Xeon).", "pydefect, finite-size charge corrections, 27 runs: 1 to 4 s each on 4 vCPUs (AMD EPYC), summing to 52 s.", "Its runs, timed or not, include those on the perfect crystal, and any on an element, but not those behind its hull of competing phases."]}}